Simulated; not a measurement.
{"formula": "BaGeOF4", "space_group": "Pbcm", "property": "point defect", "of": {"defect": "F vacancy", "site": ["F", "8e", 0.321, 0.5837, 0.517]}, "method": {"name": "r²SCAN supercell at one k-point, searched from several starting structures in PBEsol, corrected for its size, and set against HSE06's band edges", "program": "VASP 6.6.1, with our DFT code for the band edges and the permittivity, and pydefect 0.10.1 for the correction", "known_error": "Seven anion vacancies' levels were 0.6 eV from measured ones on average; formation energies were 0.5 eV off for Schottky and Frenkel pairs, nearly all in halides, and a like calculation of neutral oxygen vacancies was 0.8 eV off."}, "notes": ["The remaining notes are on the crystal's structure and ground state.", "The gap of a halide in r²SCAN is typically 25 to 35% too narrow, by our tests."], "caution": "Some of these results are doubtful; see the notes after them.", "structure": {"cell": {"a": 5.304, "b": 13.34, "c": 5.34}, "sites": [["Ba", "4d", 0.2362, 0.1008, 0.25], ["Ge", "4d", 0.1994, 0.8234, 0.25], ["O", "4c", 0.941, 0.25, 0], ["F", "4d", 0.0809, 0.4093, 0.25], ["F", "4d", 0.4902, 0.2689, 0.25], ["F", "8e", 0.321, 0.5837, 0.517]], "relaxed_in": "r²SCAN", "starting_structure": "a guess, made by putting other elements into another crystal's structure, and relaxing or resizing it with learned potentials"}, "values": {"host_band_gap_eV": 6.28, "stable_charges": [1, -1], "further_charges_may_be_stable": true, "transition_levels": [{"charges": "+1/-1", "above_valence_band_eV": 4.12, "below_conduction_band_eV": 2.16}], "formation_energy_with_fermi_level_at_valence_band_top_eV": {"+1": -2.49, "0": 1.8, "-1": 5.75}, "formation_energy_with_fermi_level_in_mid_gap_eV": 0.65, "growth_for_these_energies": {"favours_the_defect": "most", "chemical_potentials_from_elements_at_0_K_eV": {"F": -3.66}, "in_equilibrium_with": ["elemental Ge", "solid BaF₂ from the Materials Project", "solid GeO₂ from the Materials Project"]}, "opposite_growth": {"chemical_potentials_from_elements_at_0_K_eV": {"F": -2.73}, "in_equilibrium_with": ["O₂ gas at 1000 K and 1 bar", "solid BaGeF₆ from the Materials Project"], "adds_to_formation_energy_eV": 0.92}, "capture_of_a_carrier": {"charge_before": -1, "captures": "hole", "zero_phonon_line_eV": 3.95, "relaxation_energy_eV": 2.1, "mean_phonon_energy_meV": 47, "huang_rhys_factor": 45.1, "classical_barrier_to_nonradiative_capture_eV": 0.41, "emission_peak_if_radiative_eV": 1.85, "emission_width_at_300_K_eV": 0.87}}, "ground_state": {"method": "r²SCAN", "program": "our DFT code", "energy_above_hull_meV_per_atom": 0, "magnetic_order": "none"}, "notes_on_the_results": {"notes": ["Charges from +1 to −1 were calculated, in a supercell of 112 atoms whose images lie 10.7 Å apart. There, at one mean-value k-point, away from Γ, VASP relaxed seven defect structures with PBEsol, and then, with r²SCAN, the best at each charge that the defect held. A relaxation stops, often at its first step in the second functional, once it is predicted to gain under 4 meV more in the first or 8 meV in the second, and that gain is counted. One that runs out of steps may have up to 50 meV left. The size correction (after Kumagai and Oba) uses a static permittivity of 8.7 to 11.4 by axis. Of three sites it is on the one that is lowest at a charge of +1, by 0.16 and 0.22 eV in PBEsol. Its other charges were started only there, and on another site its levels may differ.", "Aligned by the mean electrostatic potential, HSE06's valence-band top lies 0.88 eV below r²SCAN's, and its conduction-band bottom 0.40 eV above r²SCAN's, whose gap is 5.00 eV with the supercell's settings. Unless it is said below, a deep level stays put while those edges move, so its depth changes by that edge's shift.", "The level (+1/−1) takes more than one electron at once (negative U), and there the charge 0 lies 0.17 eV higher.", "At a charge of +1, its nearest Ge (at first 1.87 Å away) moves about 0.15 Å outwards. At a charge of −1, its nearest Ge (at first 1.87 Å away) moves about 0.2 Å inwards.", "At a charge of −1 the defect can capture a hole from the valence-band top, which frees 3.95 eV. The atoms then move, by 4.4 amu^½ Å in mass-weighted distance, and give 2.10 eV to phonons, so the emission peaks at 1.85 eV. Of that relaxation, 0.48 eV is the correction for the cell's size, mostly for the ions' polarisation beyond it. The motion and its forces are only those within the cell. By the forces that set off that motion, the phonons' mean energy is 47 meV, and so the Huang–Rhys factor is 45. That makes the band 0.74 eV wide at half its height in the cold, and 0.87 eV at 300 K. The two states' parabolas cross 0.41 eV up, which is the classical barrier to capture without light. Any error in HSE06's gap passes into these energies. This capture is at the level (0/−1), 3.95 eV above the valence-band top and 2.33 eV below the conduction-band bottom. That isn't among the levels above, since the state at a charge of 0 misses being stable by 0.17 eV where it comes nearest. In that state, with one unpaired electron and 45% of the atoms' spin on one Ge, its nearest Ge (at first 1.87 Å away) moves about 0.05 Å inwards. Stiff modes rule the phonons' mean energy, so the Huang–Rhys factor is a lower bound. The hole is taken from its band's edge, though by this method it first traps itself in this crystal, by 1.08 eV, which would lower the zero-phonon line by as much. In our tests in GaN, this method's emission peaks were 0.15 to 0.9 eV too low.", "A separate search, for the crystal's doping limits, found this defect lower, with a formation energy at the valence-band top of 5.37 eV at a charge of −1, though perhaps on another site. So a stable charge or a level may be missing or wrong here.", "F₂ and O₂ are taken as no richer than at 1000 K and 1 bar, and all else is at 0 K. With the Fermi level less than 2.49 eV above the valence-band top, or less than 0.53 eV below the conduction-band bottom, its energy is below zero, so it would form until it had pushed the Fermi level back.", "HSE06 often makes so wide a gap too narrow, by a few tenths of an eV or, in the widest, by over 2 eV, so levels may lie further from one edge or both than is given, and one just inside the true gap may be missed. The edges' error also passes into the formation energies of charged states, and of those with a shallow or localised carrier."]}, "run_times": {"this_property": ["Our DFT code, r²SCAN single point (28 atoms, 36 k-points): 16 s on 4 vCPUs (AMD EPYC).", "Our DFT code, HSE06 single point with band energies (28 atoms, 18 k-points, bands at 2 k-points): 96 s on 16 vCPUs (Intel Xeon).", "Our DFT code, r²SCAN single point with band energies (28 atoms, 64 k-points, bands at 4 k-points): 31 s on 4 vCPUs (AMD EPYC).", "Our DFT code, r²SCAN DFPT Γ-point phonons, permittivity and Born charges with their ground state (28 atoms, 36 k-points, further k-points of its own for the field's response): 82 s on 16 vCPUs (Intel Xeon).", "pydefect, finite-size charge corrections, 7 runs: 2 to 4 s each on 4 vCPUs, summing to 19 s.", "Its runs, timed or not, include those on the perfect crystal, and any on an element, but not those behind its hull of competing phases."]}}